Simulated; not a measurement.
{"material": "amorphous Al₇₆Y₂₄ oxide", "family": "amorphous high-κ oxides", "design": {"base": "Al", "second": "Y", "second_percent": 24, "third": null, "third_percent": 0, "fourth": null, "fourth_percent": 0, "nitrogen": 0}, "nominal_atomic_percent": {"Al": 30.4, "O": 60.0, "Y": 9.6}, "method": "One cell of this glass, which learned potentials quenched from the melt and DFT then relaxed. One cell's values scatter about the glass's. Springs kept the hot anions from pairing. So fast a quench leaves more disorder than a real glass has, and the composition may really crystallise or unmix. VASP then calculated the cells in r²SCAN+rVV10 at one k-point, without spin. A cell counts as relaxed if no force is over 0.15 eV/Å. A learned potential proposes how the ions follow a strain or a field, and directions in which it slides are pinned. That can leave one cell's modulus a fifth too high. The moduli are Voigt's averages, an upper bound. Neighbours are counted within 1.32 times the cation's usual distance to its three nearest anions, and their means are over the cations. The mean bond length averages each kind of bond's median. The formation energy is from the elements' crystals and molecules, whose runs had their own cutoff and k-meshes, with no correction. The electrons' responses are plain r²SCAN's. The spectrum is of independent electrons on a finer mesh, with the empty bands raised by HSE06's shift. Tauc's line is fitted where α is 30,000 to 200,000 per cm, and no gap is given where it ends well below the cells' lowest transitions. The index is at 633 nm, from ε∞ in a finite field, with that spectrum's dispersion.", "check_against_measurements": {"summary": "Against measurements on dense films and bulk glasses of oxides and oxynitrides, this method's mean error, and its root-mean-square error in a change, were: density 1% low and 5% (45 cases); Young's modulus 18% low and 21% (29 cases); index 1% high and 3% (34 cases); dielectric constant κ 3% low and 37% (76 cases); Tauc gap 13% low and 23% (31 cases, and 1 with no value). Over amorphous materials of all sorts, they were 1% high and 2% for 50 bond lengths, and 1% high and 13% for 53 coordination numbers. No formation energy or thermal conductivity was compared.", "properties": {"density": {"bar": "met", "least_change_taken_as_resolved": "12%"}, "Young's modulus": {"bar": "missed, with an error in a change of 21% (23% among films), against a bar of 11% and 64% for predicting no change", "least_change_taken_as_resolved": "26%"}, "refractive index": {"bar": "missed, with an error in a change of 4.1% among films, against a bar of 3.5% and 19% for predicting no change", "least_change_taken_as_resolved": "7%"}, "dielectric constant κ": {"bar": "missed, with an error in a change of 37% (45% among films), against a bar of 15% and 90% for predicting no change", "least_change_taken_as_resolved": "57%"}, "Tauc gap": {"bar": "missed, with an error in a change of 23%, against a bar of 9% and 39% for predicting no change", "least_change_taken_as_resolved": "26%"}, "mean bond length": {"bar": "missed, with an error in a change of 2.7% among films, against a bar of 2% and 22% for predicting no change", "least_change_taken_as_resolved": "4%"}, "mean coordination number": {"bar": "missed, with an error in a change of 13% (15% among films), against a bar of 10% and 69% for predicting no change", "least_change_taken_as_resolved": "17%"}}}, "atoms_in_the_cell": {"Al": 30, "O": 60, "Y": 10}, "density_g_per_cm3": 3.826, "youngs_modulus_gpa": 141.026, "mean_coordination": 5.05, "mean_bond_length_angstrom": 1.962, "formation_energy_ev_per_atom": -3.392, "bulk_modulus_gpa": 107.177, "shear_modulus_gpa": 55.058, "failures": [], "structure_from_the_learned_potential": {"cubic_cell_side_angstrom": 10.514, "positions_angstrom": {"Al": [[8.22, 10.276, 10.202], [6.905, 8.127, 9.685], [1.721, 6.74, 9.527], [10.001, 5.162, 4.59], [2.038, 7.61, 1.416], [5.878, 0.871, 0.522], [2.936, 1.295, 1.441], [4.623, 3.931, 5.301], [8.464, 2.599, 5.195], [9.436, 7.422, 9.047], [8.21, 2.515, 9.525], [7.457, 5.404, 3.895], [6.096, 2.386, 7.182], [4.093, 1.056, 5.52], [1.505, 7.28, 4.311], [4.734, 9.938, 3.18], [3.397, 7.12, 6.833], [7.048, 7.965, 2.224], [0.02, 3.979, 8.029], [5.256, 3.418, 9.794], [0.84, 1.627, 4.939], [1.888, 4.0, 3.009], [1.988, 4.612, 5.515], [1.515, 9.856, 3.383], [9.67, 8.652, 1.484], [8.664, 7.93, 4.71], [0.227, 6.675, 6.815], [2.031, 9.903, 6.656], [2.937, 2.295, 7.87], [4.92, 6.513, 9.23]], "O": [[2.588, 0.451, 8.267], [1.387, 1.481, 0.591], [6.794, 6.225, 2.305], [8.811, 3.702, 8.226], [9.09, 6.664, 7.416], [3.051, 10.448, 2.69], [2.828, 7.393, 3.007], [10.191, 7.094, 5.09], [6.294, 10.089, 9.692], [3.453, 8.85, 7.111], [4.708, 2.312, 4.539], [9.885, 1.775, 5.834], [0.387, 10.009, 7.237], [0.769, 8.558, 2.379], [1.192, 3.252, 4.492], [5.923, 4.508, 4.006], [6.005, 7.469, 8.034], [5.755, 0.486, 2.293], [5.587, 8.406, 3.11], [9.046, 1.017, 9.005], [1.133, 2.644, 8.41], [3.33, 4.695, 4.217], [4.086, 0.613, 0.281], [1.672, 8.994, 4.921], [3.013, 2.982, 2.017], [7.712, 8.706, 0.774], [5.713, 5.018, 9.364], [1.967, 6.554, 6.009], [4.781, 10.095, 4.933], [0.681, 7.543, 8.318], [4.571, 1.516, 7.147], [10.175, 7.364, 0.312], [1.098, 5.541, 3.873], [5.612, 2.725, 0.815], [3.299, 6.511, 8.517], [7.971, 6.518, 9.717], [9.056, 5.422, 3.119], [8.656, 8.349, 2.994], [6.517, 2.493, 8.889], [2.316, 0.914, 5.666], [3.095, 3.662, 6.538], [5.234, 7.732, 10.423], [8.489, 4.388, 5.272], [0.499, 0.752, 3.45], [0.35, 4.823, 6.434], [8.263, 2.329, 3.46], [7.987, 9.216, 5.642], [0.52, 3.889, 1.816], [8.938, 3.376, 0.344], [3.617, 3.111, 9.313], [7.297, 6.823, 4.968], [7.342, 1.678, 6.215], [8.5, 8.969, 8.899], [2.241, 6.021, 0.617], [5.828, 4.03, 6.632], [7.676, 1.211, 0.589], [0.612, 5.147, 9.267], [9.813, 10.213, 0.661], [2.273, 8.482, 10.375], [4.581, 6.763, 5.59]], "Y": [[0.699, 0.34, 9.36], [4.031, 9.525, 9.351], [8.885, 0.103, 6.98], [9.727, 1.842, 1.8], [4.698, 6.331, 3.379], [1.82, 3.712, 0.011], [9.212, 5.374, 0.938], [7.378, 5.368, 7.672], [5.939, 8.433, 5.928], [6.15, 2.557, 2.88]]}}, "structure_relaxed_by_dft": {"cubic_cell_side_angstrom": 10.488, "positions_angstrom": {"Al": [[8.207, 10.258, 10.186], [6.894, 8.119, 9.657], [1.721, 6.73, 9.502], [9.995, 5.119, 4.592], [2.036, 7.603, 1.412], [5.863, 0.878, 0.509], [2.934, 1.303, 1.422], [4.612, 3.929, 5.286], [8.441, 2.592, 5.201], [9.422, 7.397, 9.026], [8.184, 2.508, 9.505], [7.448, 5.373, 3.9], [6.074, 2.375, 7.171], [4.077, 1.052, 5.507], [1.501, 7.269, 4.293], [4.713, 9.894, 3.163], [3.405, 7.091, 6.816], [7.028, 7.938, 2.207], [0.008, 3.966, 7.995], [5.232, 3.413, 9.78], [0.831, 1.634, 4.936], [1.877, 4.003, 2.997], [1.989, 4.611, 5.502], [1.513, 9.838, 3.372], [9.641, 8.629, 1.49], [8.648, 7.909, 4.707], [0.234, 6.671, 6.795], [2.022, 9.869, 6.627], [2.918, 2.29, 7.854], [4.908, 6.506, 9.237]], "O": [[2.574, 0.443, 8.242], [1.376, 1.476, 0.586], [6.803, 6.192, 2.281], [8.772, 3.688, 8.197], [9.073, 6.647, 7.397], [3.042, 10.424, 2.664], [2.835, 7.393, 3.001], [10.179, 7.088, 5.075], [6.297, 10.064, 9.657], [3.447, 8.824, 7.077], [4.696, 2.305, 4.53], [9.864, 1.786, 5.847], [0.377, 9.972, 7.207], [0.764, 8.532, 2.384], [1.164, 3.263, 4.48], [5.916, 4.483, 3.989], [5.974, 7.47, 8.03], [5.742, 0.455, 2.272], [5.578, 8.368, 3.114], [9.034, 1.017, 8.994], [1.126, 2.641, 8.38], [3.323, 4.679, 4.199], [4.077, 0.621, 0.257], [1.675, 8.979, 4.907], [2.995, 2.985, 2.009], [7.704, 8.691, 0.773], [5.697, 5.009, 9.353], [1.97, 6.537, 5.996], [4.756, 10.066, 4.91], [0.685, 7.536, 8.296], [4.554, 1.498, 7.138], [10.151, 7.348, 0.314], [1.104, 5.541, 3.852], [5.588, 2.731, 0.83], [3.296, 6.501, 8.502], [7.945, 6.512, 9.691], [9.044, 5.378, 3.13], [8.634, 8.309, 2.987], [6.486, 2.476, 8.88], [2.305, 0.919, 5.652], [3.083, 3.644, 6.517], [5.23, 7.722, 10.43], [8.462, 4.377, 5.287], [0.491, 0.752, 3.452], [0.345, 4.817, 6.407], [8.262, 2.33, 3.463], [7.96, 9.196, 5.631], [0.509, 3.884, 1.812], [8.922, 3.383, 0.333], [3.596, 3.107, 9.295], [7.287, 6.796, 4.961], [7.311, 1.662, 6.199], [8.499, 8.954, 8.881], [2.249, 6.012, 0.615], [5.809, 4.012, 6.618], [7.656, 1.227, 0.584], [0.603, 5.152, 9.222], [9.791, 10.191, 0.681], [2.263, 8.476, 10.344], [4.59, 6.708, 5.581]], "Y": [[0.701, 0.297, 9.347], [4.029, 9.508, 9.304], [8.856, 0.099, 6.975], [9.72, 1.857, 1.792], [4.691, 6.291, 3.335], [1.797, 3.714, 0.004], [9.148, 5.376, 0.952], [7.353, 5.363, 7.638], [5.914, 8.415, 5.894], [6.152, 2.52, 2.884]]}}, "run_times": ["melt and quench on the learned potential PET-MAD-S 1.6 (with VASP's single points, to correct its pressure), 4 runs (100 atoms): 3,113 to 6,438 s each on 4 vCPUs (AMD EPYC, Intel Xeon).", "r²SCAN+rVV10 relaxation in VASP, 6 runs (100 atoms): 232 to 473 s each on 16 vCPUs (AMD EPYC, Intel Xeon).", "r²SCAN response to a field in VASP, 4 runs (100 atoms): 697 to 1,912 s each on 16 vCPUs (AMD EPYC, Intel Xeon).", "r²SCAN+rVV10 force constants in VASP, 4 runs (100 atoms): 442 to 600 s each on 16 vCPUs (AMD EPYC, Intel Xeon).", "r²SCAN+rVV10 elastic constants in VASP, 6 runs (100 atoms): 632 to 1,257 s each on 16 vCPUs (AMD EPYC, Intel Xeon).", "HSE06 levels in VASP, 4 runs (100 atoms): 106 to 392 s each on 16 vCPUs (AMD EPYC, Intel Xeon).", "r²SCAN optical spectrum in VASP, 4 runs (100 atoms): 426 to 762 s each on 16 vCPUs (AMD EPYC).", "melt and quench on the learned potential PET-MAD-S 1.6, 2 runs (100 atoms): 3,110 to 4,288 s each on 4 vCPUs (AMD EPYC, Intel Xeon)."]}